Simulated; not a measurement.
{"formula": "Ni2Rh5Ir2", "space_group": "P-1", "property": "relaxed structure and formation energy", "method": {"name": "r²SCAN", "program": "dft", "known_error": "On magnetic metals in our tests, it missed measured formation enthalpies by 0.08 eV per atom and volumes by 2% on average. Its competing phases and elements may have used any of our builds. Put on one zero, their energies agreed within 0.13 meV per atom in nine of ten, but about one magnetic run in fifty ended in another state."}, "notes": ["A learned potential took the relaxation's first steps, and DFT finished it. No distortion of lower symmetry was looked for, except any that an order of spins or orbitals brings, so the crystal may be unstable against one.", "The values with spin–orbit coupling rest on a further run, with no atom moved and the spins started along c. All the others leave it out.", "The hull is built from a list of measured and predicted phases of these elements, in the same method. Most of those were relaxed by a learned potential and then loosely by DFT, which in a few left the potential's cell as it was.", "In our tests the cohesive energies of 22 transition metals missed by 0.4 eV per atom on average, and a compound carries its elements' errors in proportion.", "The states at the Fermi level are averaged over about 0.1 eV.", "A label such as Rh1 counts that element's sites, in the structure's order.", "The formation energy is relative to ferromagnetic fcc Ni, fcc Rh and fcc Ir.", "Our list of phases has no other structure of this formula, so none was compared.", "r²SCAN can give a metal moments that are too large, or that the real one lacks, and can choose the wrong order."], "values": {"formation_energy_eV_per_atom": 0.017, "energy_above_hull_meV_per_atom": 35, "cohesive_energy_eV_per_atom": 5.62, "band_gap_eV": 0.0, "states_at_fermi_level_per_eV_per_atom": 1.2, "unenhanced_sommerfeld_coefficient_mJ_per_K2_per_mol_of_atoms": 2.82, "density_g_per_cm3": 14.18, "volume_Å3_per_atom": 13.23, "magnetic_order": "ferromagnetic", "kind_of_order_is_decided_in_this_method": true, "net_moment_μB_per_formula_unit": 2.72, "formation_energy_with_spin_orbit_eV_per_atom": 0.008, "band_gap_with_spin_orbit_eV": 0.0, "states_at_fermi_level_with_spin_orbit_per_eV_per_atom": 1.18, "dimensions_of_bonding": 3, "is_polar": false, "nearest_neighbours_Å": {"Ir–Ir": 2.61, "Ni–Rh": 2.61, "Rh–Ir": 2.62, "Rh–Rh": 2.65}, "neighbours": {"Ni": "7 Rh at 2.61 to 2.68 Å, 4 Ir at 2.62 to 2.67 Å and 1 Ni at 2.65 Å [cuboctahedron]", "Rh1": "8 Rh (4 at 2.65, 2 at 2.66 and 2 at 2.69 Å), 2 Ir at 2.67 Å and 2 Ni at 2.68 Å [cuboctahedron]", "Rh2": "2 Ir at 2.64 and 2.66 Å, 3 Ni (1 at 2.64, 1 at 2.66 and 1 at 2.67 Å) and 7 Rh at 2.65 to 2.70 Å [cuboctahedron]", "Rh3": "3 Ni (1 at 2.61 and 2 at 2.63 Å), 3 Ir (1 at 2.62 and 2 at 2.66 Å) and 6 Rh at 2.65 to 2.74 Å [cuboctahedron]", "Ir": "2 Ir at 2.61 and 2.65 Å, 4 Ni at 2.62 to 2.67 Å and 6 Rh at 2.62 to 2.67 Å [cuboctahedron]"}, "lowest_mixture_of_other_formulas": [{"formula": "Rh2Ir", "space_group": "Immm", "share_of_atoms": 0.583, "formation_energy_eV_per_atom": -0.025, "structure_is_from": "Alexandria"}, {"formula": "Ni4Rh", "space_group": "I4/m", "share_of_atoms": 0.278, "formation_energy_eV_per_atom": -0.002, "structure_is_from": "Alexandria"}, {"formula": "Rh4Ir", "space_group": "I4/m", "share_of_atoms": 0.139, "formation_energy_eV_per_atom": -0.018, "structure_is_from": "Alexandria"}], "energy_above_that_mixture_meV_per_atom": 35}, "structure": {"cell": {"a": 4.584, "b": 4.595, "c": 5.944, "alpha": 82.37, "beta": 75.49, "gamma": 80.67}, "sites": [["Ni", "2i", 0.3333, 0.6661, 0.6645], ["Rh", "1a", 0, 0, 0], ["Rh", "2i", 0.2233, 0.4457, 0.1123], ["Rh", "2i", 0.4485, 0.8872, 0.2291], ["Ir", "2i", 0.1089, 0.2255, 0.5531]], "relaxed_in": "r²SCAN", "before_relaxation": {"source": "a calculated one from the Alexandria database", "space_group": "P-1", "cell": {"a": 4.633, "b": 4.644, "c": 6.007, "alpha": 82.23, "beta": 75.48, "gamma": 80.73}, "sites": [["Ni", "2i", 0.3321, 0.6669, 0.6633], ["Rh", "1a", 0, 0, 0], ["Rh", "2i", 0.223, 0.4464, 0.1121], ["Rh", "2i", 0.448, 0.8876, 0.2293], ["Ir", "2i", 0.1105, 0.2259, 0.5523]]}}, "run_times": {"relaxation_and_ground_state": ["The learned potential PET-OMat, first guess at the structure, which DFT may not use (9 atoms): 8 s on 4 vCPUs (AMD EPYC).", "r²SCAN single point (9 atoms, 80 k-points, spin-polarised): 19 s on 4 vCPUs (AMD EPYC).", "r²SCAN single point, 42 runs: from 8 s (9 atoms, 420 k-points, light settings) to 2.5 min (36 atoms, 234 k-points, spin-polarised) on 16 vCPUs (AMD EPYC), summing to 28 min.", "r²SCAN relaxation, 4 runs (spin-polarised): from 26 s (9 atoms, 320 k-points, 5 steps) to 3.2 min (36 atoms, 234 k-points, 4 steps) on 16 vCPUs (AMD EPYC), summing to 6.2 min.", "r²SCAN single point, 3 runs (18 atoms, 240 k-points, spin-polarised, light settings): 2.1 to 4.0 min each on 16 vCPUs (AMD EPYC), summing to 8.3 min.", "r²SCAN single point with band energies, 2 runs (9 atoms, 936 k-points, bands at 458 k-points, spin-polarised): 52 to 55 s each on 16 vCPUs (AMD EPYC).", "r²SCAN single point with density of states (9 atoms, 160 k-points, 1,280-point k-mesh for the density of states, spin-polarised): 22 s on 16 vCPUs (AMD EPYC).", "r²SCAN+SOC single point with density of states (9 atoms, 160 k-points, 1,280-point k-mesh for the density of states): 1.7 min on 16 vCPUs (AMD EPYC).", "Together these used 12 vCPU-hours."]}}